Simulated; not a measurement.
{"formula": "AgMg2AlSe4", "space_group": "I-42m", "property": "point defect", "of": {"defect": "Sc on Mg's site"}, "method": {"name": "HSE06 supercell at one k-point, with the atoms held where r²SCAN+rVV10 left them after a search in PBEsol, and corrected for its size", "program": "VASP 6.6.1, with our DFT code for the band gap and the permittivities, and pydefect 0.10.1 for the correction", "known_error": "Twenty donors' levels were 0.13 eV from measured ones on average, but the eight deeper than 0.1 eV were 0.3 off and the worst 1.2."}, "notes": ["Charges from +1 to −3 were calculated, in a supercell of 48 atoms whose images lie 11.0 Å apart. There, at one mean-value k-point, away from Γ, VASP relaxed 16 defect structures with PBEsol, and then, with r²SCAN+rVV10, the best at each charge that the defect held. A relaxation stops, often at its first step in the second functional, once it is predicted to gain under 4 meV more in the first or 8 meV in the second, and that gain is counted. One that runs out of steps may have up to 50 meV left. The size correction (after Kumagai and Oba) uses a static permittivity of 7.2 to 7.4 by axis.", "VASP then ran HSE06 on four of the defect's structures and on the perfect cell, with the atoms held. Those are the states that were stable in r²SCAN or might become so, with any other spin that lay lowest in PBEsol but that neither of the two could hold, and the hybrid hasn't tested any other charge. The valence-band top is the perfect cell's highest level, moved by r²SCAN's step from its k-point to the true top, and the gap of 2.9 eV is HSE06's by our DFT code.", "Where Sc has a partly filled d or f shell, its levels are less sure, since its structures and spins come from semilocal functionals, and a hybrid too can misplace such a shell.", "Only the nearest neighbours are listed, so longer bonds may be left out.", "The remaining notes are on the crystal's structure and ground state.", "r²SCAN+rVV10 puts Cu's and Ag's filled d levels too high, so such a compound's gap is typically 0.6 to 1.1 eV too narrow, and can close."], "caution": "Some of these results are doubtful; see the notes after them.", "structure": {"cell": {"a": 5.972, "c": 11.287}, "sites": [["Ag", "2a", 0, 0, 0], ["Mg", "4d", 0, 0.5, 0.25], ["Al", "2b", 0, 0, 0.5], ["Se", "8i", 0.2305, 0.2305, 0.3775]], "relaxed_in": "r²SCAN+rVV10", "starting_structure": "a calculated one from the Alexandria database"}, "values": {"host_band_gap_eV": 2.91, "stable_charges": [1, 0], "further_charges_may_be_stable": true, "transition_levels": [{"charges": "+1/0", "above_valence_band_eV": null, "below_conduction_band_eV": null}]}, "ground_state": {"method": "r²SCAN+rVV10", "program": "our DFT code", "energy_above_hull_meV_per_atom": 10, "magnetic_order": "none"}, "notes_on_the_results": {"notes": ["As the Fermi level rises through the gap, the defect's charge goes from +1 to 0. (+1/0) isn't settled: at a charge of 0, the study in r²SCAN, with self-interaction taken out, traps its electron, and the hybrid binds it less than that study does, and by under 0.6 eV if at all, on a structure from that study. Whatever that state's energy, the charges +1 and −1 cross 2.80 eV above the valence-band top and 0.10 eV below the conduction-band bottom, so the donor level is at least that deep. It isn't known whether the defect can turn negative.", "Counting from the valence-band top, the study from r²SCAN+rVV10's energies, in the same gap, has (+1/0) at 2.19 eV. That study's energy at a charge of 0 isn't plain r²SCAN's, whose self-interaction tends to spread a carrier. The trapped electron's energy is taken from its orbital, as calculated in the same structure without that carrier.", "At a charge of +1, it has 4 Se at 2.59 Å, where Mg had 4 Se at 2.56 Å.", "With self-interaction taken out, the study in r²SCAN traps an electron 0.72 eV from the conduction-band bottom, at a charge of 0. Methods can differ by half an eV or more on such a carrier, even on one structure.", "These further numbers aren't settled. A state at a charge of 0 isn't counted, since a carrier is bound less than in r²SCAN with its self-interaction taken out. If it is counted, then by HSE06's own states, at +1, 0 and −1, (+1/0) lies 0.36 eV below the conduction-band bottom.", "No starting structure put a second electron into the first one's distortion, so a state with two may lie lower than any here, which would deepen its level or add one.", "HSE06 often makes so wide a gap too narrow, by a few tenths of an eV or, in the widest, by over 2 eV, so levels may lie further from one edge or both than is given, and one just inside the true gap may be missed."]}, "run_times": {"this_property": ["Our DFT code, r²SCAN single point, 2 runs (8 atoms): 6 s (75 k-points) and 15 s (200 k-points) on 4 vCPUs (Intel Xeon).", "Our DFT code, r²SCAN single point with band energies, 3 runs (8 atoms): from 6 s (75 k-points, bands at 10 k-points) to 13 s (75 k-points, bands at 50 k-points) on 4 vCPUs (Intel Xeon), summing to 28 s.", "Our DFT code, HSE06 single point with band energies (8 atoms, 75 k-points, bands at 1 k-point): 47 s on 16 vCPUs (AMD EPYC).", "Our DFT code, r²SCAN DFPT Γ-point phonons, permittivity and Born charges with their ground state (8 atoms, 75 k-points, further k-points of its own for the field's response): 67 s on 4 vCPUs (Intel Xeon 6975P-C).", "pydefect, finite-size charge corrections, 25 runs: 2 to 4 s each on 4 vCPUs (AMD EPYC), summing to 72 s.", "Its runs, timed or not, include those on the perfect crystal, and the semilocal search for the defect's structures."]}}